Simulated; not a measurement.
{"formula": "Ti3FeRh2Al3", "space_group": "P-62m", "property": "altermagnetism and spin splitting", "method": {"name": "r²SCAN", "program": "dft", "known_error": "Its classing of a given order agreed with a second analysis for all 137 antiferromagnets in our tests, so it is as sure as the calculated order and structure."}, "notes": ["The remaining notes are on the crystal's structure and ground state.", "r²SCAN puts the magnetic metals Cr, Fe and Co too low in energy beside many of their compounds, so one that has been made can seem unstable, most of all where that element is among its competing phases.", "r²SCAN can give a metal moments that are too large, or that the real one lacks, and can choose the wrong order."], "caution": "The crystal's structure or ground state is in some doubt; see the notes after the results.", "values": {"is_altermagnet": false, "largest_spin_moment_within_a_sphere_μB": 0.68}, "structure": {"cell": {"a": 7.157, "c": 2.946}, "sites": [["Ti", "3f", 0.2659, 0, 0], ["Fe", "1b", 0, 0, 0.5], ["Rh", "2c", "1/3", "2/3", 0], ["Al", "3g", 0.6182, 0, 0.5]], "relaxed_in": "r²SCAN", "starting_structure": "a calculated one from the Alexandria database"}, "ground_state": {"method": "r²SCAN", "program": "dft", "energy_above_hull_meV_per_atom": 82, "magnetic_order": "antiferromagnetic", "kind_of_order_is_decided_in_this_method": false}, "notes_on_the_results": {"notes": ["In the calculated order, spins are parallel out to 5.89 Å, and opposed in 2/3 of the Fe–Fe pairs at 7.16 Å and in 2/3 at 7.74 Å. The real crystal's pattern can be another.", "It isn't an altermagnet, since a translation takes one spin's atoms to the other's, which makes the two spins' bands the same at every k-point. None of the orders that were searched is one.", "The remaining notes are on the crystal's structure and ground state.", "The magnetic order is undecided, since the lowest states are too close to rank with confidence."]}}